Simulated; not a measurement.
{"material": "amorphous SiO₂/largely crystalline HfO₂ with an oxide layer of 75% Sc and 25% P", "family": "dipole layers between amorphous silica and largely crystalline hafnia", "design": {"dopant": "P", "codopant": "Sc", "share": 75}, "added_cations_1e14_per_cm2": {"P": 1.81, "Sc": 5.44}, "method": "Learned potentials made this structure. NEP89 quenched the two films, and PET-MAD relaxed them, and then, with every mass set to 25 u, melted the middle of the stack at 5000 K, held it at 3200 K for 4.5 ps, cooled it to 1400 K in 9 ps and then to 100 K, and relaxed it. r²SCAN at 500 eV (PAW, Γ point, dipole correction) then relaxed it for up to 12 steps, towards 0.12 eV/Å. Atoms tagged 0 stayed where the potentials put them, and those tagged 2 moved as one body. The undoped stacks' and crystalline oxides' values were calculated beforehand in the DFT code, with the same PAW files. A threshold shift is the vacuum step of a blank, which is the same stack with a layer of HfO₂, less this stack's. In trials with P alone, no chain of bonds joined the silica to the hafnia in 3 of 16 cells. The shift of such a cell is that of two separate faces with the oxide between them, and not of a bonded gate stack.", "check_against_measurements": "This method missed its check: for six elements, differences between mean shifts were 0.32 V off, where 0.25 was allowed and predicting no change gives 0.44. That supports a large change's direction, and not its size. The other quantities are unchecked. No measured shift was compared for P. Measured with Sc alone, in other stacks: −0.05 V for a whole film of its oxide, with fixed charge taken out (Adachi et al., ECS Transactions 11(4), 157, 2007).", "limits": "There is no silicon channel, gate metal or fixed charge, and the layer was put at the interface by hand. The potentials have no explicit long-range electrostatics. PET-MAD's energies favour large dipoles more than r²SCAN's do, so it probably exaggerates differences between layers. The slab's free faces can set its gap. The melt's height is fixed by an assumed volume for each oxide, which the added thickness mostly repeats.", "note": "This is one small glass. Its step scatters from glass to glass by 0.6 to 1.2 V, depending on the layer, so only the mean of many is a prediction. A state's shares are as the DFT code divides it among the atoms, and another division would give other shares.", "zero_of_the_shifts": "The blank only adds HfO₂ to HfO₂, which should shift nothing, yet its vacuum step lies 0.26 ± 0.05 V from that of the stack with no layer, for an unknown cause. So the zero of these shifts is unsure by about that much, and those from the blank were mostly more negative than the measured ones. This layer's mean shift is negative from the blank and positive from the stack with no layer, so the calculation doesn't show which way it moves a threshold.", "threshold_shift_of_all_cells_V": {"mean": -0.219, "standard_error": 0.077, "cells": 128, "mean_from_the_stack_with_no_layer": 0.046}, "r2SCAN": {"vacuum_step_hafnia_less_silica_eV": -1.686, "slab_gap_eV": 4.283, "highest_filled_state_shares": {"Si": 0.0, "O": 0.95, "Hf": 0.05, "Sc": 0.0, "P": 0.0}, "lowest_empty_state_shares": {"Si": 0.02, "O": 0.26, "Hf": 0.18, "Sc": 0.53, "P": 0.01}, "threshold_shift_V": -0.246, "largest_force_left_eV_per_angstrom": 0.101, "dopants": {"P": {"effective_coordination_number": 3.97, "oxygen_bond_angstrom": 1.535, "share_of_its_oxygens_on_Si": 0.38, "share_of_its_oxygens_on_Hf": 0.0}, "Sc": {"effective_coordination_number": 4.86, "oxygen_bond_angstrom": 2.072, "share_of_its_oxygens_on_Si": 0.44, "share_of_its_oxygens_on_Hf": 0.52}}, "Si_O_Si_bridges": 39, "oxygens_on_one_Si": 18, "O_O_bonds": 0}, "structure_from_the_learned_potentials": {"cell_angstrom": [10.5, 10.5, 29.0], "elements": "Si O O O O Si Si O O O Si O Si O O Si Si O Si Si O O O O O O O Si O O Si O O O O O O O Si O Si Si O O Si O Si O O O O Si O O O O Si O O O Si O O Si O O Si O O Si Si Si O Hf Hf O O O O O O O O Hf O Hf O O O O O Hf O Hf O Hf O O O O O Hf Hf O O Hf Hf O O O O O Hf Hf O O O O Hf Hf O O O O Hf Hf O O O O Hf Hf O O Hf Hf O Hf Hf O O O Hf O Sc Sc O P O O O O Sc O Sc O O P O O Sc O O O Sc O", "tags": "0000010110110111001010101011001011000011011001010110110111100001101001002212221211111122212121211221211122121112221111221221121112222221122122111111111111111111111111", "positions_angstrom": [[2.89, 8.423, 5.71], [7.888, 6.806, 6.058], [8.286, 2.009, 7.037], [9.665, 8.575, 5.562], [4.387, 8.602, 5.135], [8.72, 7.139, 14.963], [6.776, 9.222, 8.592], [4.346, 4.242, 9.15], [7.841, 3.852, 12.98], [8.072, 8.752, 7.728], [0.758, 6.64, 13.702], [0.038, 6.388, 10.065], [1.938, 3.24, 6.777], [7.19, 0.196, 9.092], [6.812, 3.302, 15.44], [9.464, 5.268, 9.721], [1.843, 8.073, 8.251], [3.144, 2.26, 6.298], [7.281, 4.908, 11.926], [1.388, 6.0, 6.252], [5.838, 2.039, 10.41], [4.971, 0.527, 5.545], [9.451, 7.614, 16.35], [1.742, 9.541, 5.353], [10.034, 3.752, 9.669], [8.966, 5.626, 8.247], [8.418, 5.435, 10.935], [8.009, 2.974, 14.341], [0.643, 9.047, 7.71], [0.4, 2.81, 6.473], [9.984, 2.164, 9.916], [2.182, 4.626, 6.014], [3.055, 6.243, 16.565], [6.105, 4.443, 10.958], [7.006, 9.18, 5.3], [5.868, 2.868, 5.989], [1.496, 6.551, 7.784], [10.315, 5.756, 5.954], [4.09, 6.704, 17.762], [6.468, 8.356, 9.938], [8.16, 8.385, 6.134], [7.148, 1.059, 10.425], [8.496, 1.899, 10.527], [10.125, 0.452, 6.082], [8.85, 5.644, 6.623], [3.07, 2.538, 10.538], [0.329, 9.528, 6.172], [2.137, 7.834, 9.835], [4.987, 1.571, 8.049], [9.667, 6.534, 13.782], [5.825, 8.383, 12.584], [9.874, 1.693, 7.054], [0.461, 1.837, 11.173], [4.658, 10.033, 10.788], [2.157, 7.042, 5.275], [1.951, 10.491, 10.505], [5.935, 9.239, 11.224], [2.306, 5.152, 10.459], [1.351, 6.775, 12.22], [5.635, 9.435, 7.465], [4.702, 1.822, 6.456], [6.578, 3.609, 8.351], [3.113, 8.473, 7.327], [1.521, 6.537, 10.637], [8.218, 8.645, 14.463], [1.97, 3.516, 8.362], [2.866, 3.866, 9.674], [10.328, 1.296, 8.539], [8.047, 4.34, 6.159], [5.699, 3.553, 9.671], [7.188, 3.207, 6.881], [5.518, 9.542, 5.852], [3.488, 2.15, 22.038], [10.487, 0.68, 23.431], [1.76, 4.452, 16.38], [6.983, 2.15, 22.042], [5.233, 4.637, 23.807], [5.238, 7.078, 23.858], [5.317, 8.764, 20.226], [5.239, 9.887, 23.804], [3.583, 9.133, 14.637], [6.237, 0.743, 18.798], [8.83, 8.566, 20.198], [3.47, 9.439, 19.71], [1.767, 0.588, 12.996], [10.381, 4.498, 19.553], [10.484, 4.678, 21.85], [10.482, 7.401, 22.045], [10.493, 9.929, 21.846], [8.527, 0.706, 19.938], [1.74, 9.884, 23.801], [7.068, 4.972, 16.919], [3.485, 4.678, 21.852], [3.543, 4.269, 19.706], [10.486, 2.152, 22.044], [7.084, 2.347, 19.713], [1.593, 9.052, 20.116], [3.486, 7.399, 22.048], [8.734, 4.637, 23.806], [3.565, 6.18, 19.202], [6.99, 7.397, 22.039], [2.589, 1.569, 17.54], [9.272, 7.431, 18.475], [9.974, 9.389, 17.994], [1.74, 1.826, 23.854], [3.488, 0.68, 23.429], [4.46, 9.793, 16.239], [8.732, 7.082, 23.865], [8.38, 5.637, 18.228], [7.11, 10.388, 11.629], [8.781, 3.397, 20.174], [3.492, 9.924, 21.847], [6.986, 5.931, 23.434], [8.734, 3.267, 22.333], [5.23, 3.261, 20.203], [4.076, 8.387, 17.789], [6.437, 10.138, 16.012], [10.077, 0.042, 15.136], [6.985, 0.682, 23.433], [8.735, 8.517, 22.33], [7.482, 8.613, 17.972], [1.733, 4.634, 23.806], [8.74, 9.89, 23.798], [1.568, 5.496, 14.557], [8.453, 9.633, 16.418], [1.735, 8.515, 22.33], [0.274, 4.2, 17.579], [3.386, 0.743, 19.174], [1.632, 2.536, 15.913], [5.234, 1.83, 23.86], [5.235, 3.269, 22.332], [5.239, 8.515, 22.331], [1.73, 7.076, 23.86], [6.986, 9.927, 21.849], [10.481, 5.93, 23.436], [7.09, 9.639, 19.661], [1.692, 3.656, 20.164], [1.736, 3.268, 22.33], [3.483, 5.929, 23.437], [0.184, 6.393, 19.38], [8.734, 1.83, 23.86], [6.987, 4.675, 21.851], [10.382, 10.4, 19.622], [8.436, 1.068, 16.989], [8.796, 10.308, 13.323], [3.241, 7.122, 14.66], [1.304, 7.991, 14.432], [1.065, 0.434, 11.64], [5.384, 7.222, 14.773], [7.911, 1.416, 13.889], [6.664, 6.134, 12.83], [9.398, 3.216, 15.134], [6.464, 1.636, 16.711], [7.701, 5.989, 15.353], [1.591, 9.97, 14.686], [6.85, 3.238, 17.992], [5.496, 5.995, 17.469], [5.486, 7.021, 13.271], [4.112, 6.522, 12.859], [0.673, 1.314, 18.372], [3.812, 0.936, 9.737], [2.362, 10.34, 16.53], [10.282, 10.088, 11.956], [3.109, 3.659, 17.798], [10.152, 1.859, 16.33], [4.454, 1.282, 16.568]]}, "structure_after_r2SCAN": {"cell_angstrom": [10.5, 10.5, 29.0], "elements": "Si O O O O Si Si O O O Si O Si O O Si Si O Si Si O O O O O O O Si O O Si O O O O O O O Si O Si Si O O Si O Si O O O O Si O O O O Si O O O Si O O Si O O Si O O Si Si Si O Hf Hf O O O O O O O O Hf O Hf O O O O O Hf O Hf O Hf O O O O O Hf Hf O O Hf Hf O O O O O Hf Hf O O O O Hf Hf O O O O Hf Hf O O O O Hf Hf O O Hf Hf O Hf Hf O O O Hf O Sc Sc O P O O O O Sc O Sc O O P O O Sc O O O Sc O", "tags": "0000010110110111001010101011001011000011011001010110110111100001101001002212221211111122212121211221211122121112221111221221121112222221122122111111111111111111111111", "positions_angstrom": [[2.89, 8.423, 5.71], [7.888, 6.806, 6.058], [8.286, 2.009, 7.037], [9.665, 8.575, 5.562], [4.387, 8.602, 5.135], [8.891, 7.314, 14.86], [6.776, 9.222, 8.592], [4.361, 4.296, 9.116], [7.966, 3.915, 12.856], [8.072, 8.752, 7.728], [0.899, 6.79, 13.63], [0.087, 6.429, 10.086], [1.938, 3.24, 6.777], [7.184, 0.219, 9.061], [6.984, 3.505, 15.342], [9.518, 5.316, 9.701], [1.843, 8.073, 8.251], [3.144, 2.26, 6.298], [7.327, 4.973, 11.857], [1.388, 6.0, 6.252], [5.877, 2.089, 10.397], [4.971, 0.527, 5.545], [9.644, 7.796, 16.227], [1.742, 9.541, 5.353], [10.092, 3.803, 9.658], [8.966, 5.626, 8.247], [8.418, 5.521, 10.845], [8.156, 3.112, 14.25], [0.643, 9.047, 7.71], [0.4, 2.81, 6.473], [10.028, 2.216, 9.882], [2.182, 4.626, 6.014], [3.27, 6.444, 16.431], [6.102, 4.498, 10.954], [7.006, 9.18, 5.3], [5.868, 2.868, 5.989], [1.496, 6.551, 7.784], [10.315, 5.756, 5.954], [4.289, 6.928, 17.626], [6.495, 8.4, 9.963], [8.16, 8.385, 6.134], [7.19, 1.123, 10.366], [8.538, 1.959, 10.478], [10.125, 0.452, 6.082], [8.85, 5.644, 6.623], [3.147, 2.58, 10.525], [0.329, 9.528, 6.172], [2.199, 7.86, 9.81], [4.987, 1.571, 8.049], [9.814, 6.673, 13.684], [6.046, 8.49, 12.609], [9.874, 1.693, 7.054], [0.528, 1.894, 11.119], [4.714, 10.091, 10.85], [2.157, 7.042, 5.275], [2.007, 10.558, 10.344], [6.022, 9.328, 11.238], [2.329, 5.163, 10.446], [1.52, 6.904, 12.17], [5.635, 9.435, 7.465], [4.702, 1.822, 6.456], [6.578, 3.609, 8.351], [3.113, 8.473, 7.327], [1.591, 6.57, 10.606], [8.379, 8.805, 14.348], [1.97, 3.516, 8.362], [2.893, 3.887, 9.649], [10.328, 1.296, 8.539], [8.047, 4.34, 6.159], [5.702, 3.602, 9.668], [7.188, 3.207, 6.881], [5.518, 9.542, 5.852], [3.675, 2.446, 21.88], [10.675, 0.976, 23.273], [1.99, 4.641, 16.262], [7.171, 2.446, 21.885], [5.42, 4.933, 23.65], [5.426, 7.375, 23.701], [5.505, 9.033, 20.076], [5.427, 10.183, 23.646], [3.746, 9.279, 14.482], [6.426, 0.984, 18.652], [9.029, 8.83, 20.049], [3.656, 9.663, 19.552], [1.952, 0.674, 12.828], [10.557, 4.783, 19.409], [10.672, 4.974, 21.693], [10.669, 7.697, 21.888], [10.68, 10.225, 21.689], [8.723, 0.953, 19.77], [1.928, 10.18, 23.644], [7.262, 5.177, 16.835], [3.672, 4.975, 21.694], [3.732, 4.52, 19.559], [10.673, 2.449, 21.887], [7.284, 2.585, 19.586], [1.772, 9.324, 19.96], [3.673, 7.695, 21.89], [8.921, 4.934, 23.648], [3.718, 6.427, 19.055], [7.177, 7.693, 21.882], [2.795, 1.769, 17.367], [9.474, 7.667, 18.344], [10.171, 9.61, 17.834], [1.927, 2.122, 23.696], [3.676, 0.976, 23.271], [4.631, 9.984, 16.06], [8.919, 7.378, 23.708], [8.603, 5.846, 18.128], [7.2, 10.485, 11.589], [8.967, 3.658, 20.031], [3.679, 10.22, 21.69], [7.173, 6.227, 23.277], [8.921, 3.564, 22.175], [5.424, 3.525, 20.048], [4.282, 8.603, 17.629], [6.606, 10.303, 15.904], [10.256, 0.213, 14.969], [7.172, 0.978, 23.276], [8.923, 8.813, 22.173], [7.674, 8.828, 17.846], [1.921, 4.93, 23.649], [8.927, 10.186, 23.641], [1.741, 5.663, 14.464], [8.626, 9.83, 16.282], [1.922, 8.811, 22.172], [0.512, 4.488, 17.453], [3.604, 0.953, 19.0], [1.815, 2.736, 15.772], [5.421, 2.127, 23.703], [5.422, 3.566, 22.175], [5.426, 8.812, 22.174], [1.917, 7.372, 23.702], [7.174, 10.223, 21.692], [10.668, 6.226, 23.278], [7.278, 9.883, 19.507], [1.873, 3.929, 20.013], [1.924, 3.564, 22.173], [3.67, 6.225, 23.28], [0.392, 6.675, 19.266], [8.921, 2.126, 23.702], [7.174, 4.971, 21.694], [10.573, 10.637, 19.457], [8.627, 1.256, 16.827], [8.923, 10.45, 13.201], [3.37, 7.276, 14.516], [1.431, 8.144, 14.359], [1.178, 0.499, 11.523], [5.497, 7.288, 14.721], [8.036, 1.534, 13.862], [6.784, 6.201, 12.791], [9.567, 3.385, 14.991], [6.642, 1.822, 16.592], [7.864, 6.181, 15.259], [1.757, 10.116, 14.553], [7.093, 3.435, 17.855], [5.704, 6.204, 17.406], [5.638, 7.122, 13.22], [4.272, 6.686, 12.731], [0.873, 1.532, 18.198], [3.876, 0.962, 9.728], [2.542, 10.532, 16.371], [10.43, 10.131, 11.88], [3.335, 3.848, 17.665], [10.351, 2.014, 16.147], [4.638, 1.473, 16.38]]}, "run_times": ["melt and quench of 2 cells with the learned potential PET-MAD, 64 runs (166 atoms): 2,189 to 5,757 s each on 4 vCPUs (AMD EPYC, Intel Xeon).", "r²SCAN relaxation, 128 runs (166 atoms): 149 to 872 s each on 16 vCPUs (AMD EPYC, Intel Xeon).", "HSE06 single point, 4 runs (166 atoms): 520 to 951 s each on 16 vCPUs (AMD EPYC, Intel Xeon)."]}